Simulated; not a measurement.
{"formula": "V3Co2Rh3", "space_group": "Pmmm", "property": "relaxed structure and formation energy", "method": {"name": "r²SCAN", "program": "dft", "known_error": "On magnetic metals in our tests, it missed measured formation enthalpies by 0.08 eV per atom and volumes by 2% on average. Its competing phases and elements may have used any of our builds. Put on one zero, their energies agreed within 0.13 meV per atom in nine of ten, but about one magnetic run in fifty ended in another state."}, "notes": ["A learned potential took the relaxation's first steps, and DFT finished it. No distortion of lower symmetry was looked for, except any that an order of spins or orbitals brings, so the crystal may be unstable against one.", "The hull is built from a list of measured and predicted phases of these elements, in the same method. Most of those were relaxed by a learned potential and then loosely by DFT, which in a few left the potential's cell as it was.", "In our tests the cohesive energies of 22 transition metals missed by 0.4 eV per atom on average, and a compound carries its elements' errors in proportion.", "The states at the Fermi level are averaged over about 0.1 eV.", "A label such as V1 counts that element's sites, in the structure's order.", "The formation energy is relative to bcc V, ferromagnetic fcc Co (lower in r²SCAN than its usual form) and fcc Rh.", "Our list of phases has no other structure of this formula, so none was compared.", "r²SCAN puts the magnetic metals Cr, Fe and Co too low in energy beside many of their compounds, so one that has been made can seem unstable, most of all where that element is among its competing phases. In our tests, the formation energies of CoSb, Co₂P, Zr₂Co, HfCo₂, FeGe, FeSi and Cr₃Si lay about 0.1 to 0.2 eV per atom above measured ones, but those of Pt's alloys with Cr or Fe (CrPt₃, FePt, FePt₃ and Fe₃Pt) lay about as far below.", "r²SCAN can give a metal moments that are too large, or that the real one lacks, and can choose the wrong order."], "caution": "Some of these results are doubtful; see the notes after them.", "values": {"formation_energy_eV_per_atom": -0.232, "energy_above_hull_meV_per_atom": 100, "cohesive_energy_eV_per_atom": 5.21, "band_gap_eV": 0.0, "states_at_fermi_level_per_eV_per_atom": 0.67, "unenhanced_sommerfeld_coefficient_mJ_per_K2_per_mol_of_atoms": 1.58, "density_g_per_cm3": 9.46, "volume_Å3_per_atom": 12.72, "magnetic_order": "antiferromagnetic", "kind_of_order_is_decided_in_this_method": true, "net_moment_μB_per_formula_unit": 0.0, "dimensions_of_bonding": 3, "is_polar": false, "nearest_neighbours_Å": {"V–Rh": 2.56, "Co–Rh": 2.58, "V–Co": 2.6}, "neighbours": {"V1": "4 Co at 2.60 Å, 4 Rh at 2.62 Å and 4 V at 2.68 Å [cuboctahedron]", "V2": "6 Rh (2 at 2.56, 2 at 2.61 and 2 at 2.63 Å), 4 Co at 2.62 Å and 2 V at 2.68 Å [cuboctahedron]", "Co": "6 Rh (2 at 2.58, 2 at 2.63 and 2 at 2.65 Å) and 6 V (2 at 2.60 and 4 at 2.62 Å) [cuboctahedron]", "Rh1": "4 Co at 2.58 Å, 4 V at 2.61 Å and 4 Rh at 2.62 Å [cuboctahedron]", "Rh2": "8 V (4 at 2.62 and 4 at 2.63 Å) and 4 Co at 2.65 Å [cuboctahedron]", "Rh3": "4 V at 2.56 Å, 4 Rh at 2.62 Å and 4 Co at 2.63 Å [cuboctahedron]"}, "shortest_distances_of_other_pairs_Å": {"Co–Co": 3.64}, "lowest_mixture_of_other_formulas": [{"formula": "VRh", "space_group": "Cmmm", "share_of_atoms": 0.75, "formation_energy_eV_per_atom": -0.442, "structure_is_from": "the Materials Project"}, {"formula": "Co", "share_of_atoms": 0.25}], "energy_above_that_mixture_meV_per_atom": 100}, "structure": {"cell": {"a": 3.642, "b": 3.779, "c": 7.391}, "sites": [["V", "1a", 0, 0, 0], ["V", "2r", 0, 0.5, 0.2572], ["Co", "2s", 0.5, 0, 0.2519], ["Rh", "1c", 0, 0, 0.5], ["Rh", "1f", 0.5, 0.5, 0], ["Rh", "1h", 0.5, 0.5, 0.5]], "relaxed_in": "r²SCAN", "before_relaxation": {"source": "a calculated one from the Alexandria database", "space_group": "Pmmm", "cell": {"a": 3.684, "b": 3.762, "c": 7.423}, "sites": [["V", "1a", 0, 0, 0], ["V", "2r", 0, 0.5, 0.255], ["Co", "2s", 0.5, 0, 0.2497], ["Rh", "1c", 0, 0, 0.5], ["Rh", "1f", 0.5, 0.5, 0], ["Rh", "1h", 0.5, 0.5, 0.5]]}}, "notes_on_the_results": {"notes": ["In its magnetic order, a distortion strains the crystal by up to 0.4%, which is averaged out in the structure that is given."]}, "run_times": {"relaxation_and_ground_state": ["The learned potential PET-OMat, first guess at the structure, which DFT may not use (8 atoms): 10 s on 4 vCPUs (AMD EPYC).", "r²SCAN single point (8 atoms, 100 k-points, spin-polarised): 73 s on 4 vCPUs (Intel Xeon).", "r²SCAN relaxation, 4 runs (spin-polarised): from 27 s (8 atoms, 392 k-points, 6 steps) to 63 s (16 atoms, 192 k-points, 8 steps) on 16 vCPUs (Intel Xeon), summing to 3.0 min.", "r²SCAN single point, 14 runs (8 atoms, light settings): from 13 s (320 k-points) to 46 s (320 k-points, spin-polarised) on 4 vCPUs (Intel Xeon), summing to 6.6 min.", "r²SCAN single point, 32 runs (spin-polarised): from 18 s (16 atoms, 160 k-points, light settings) to 92 s (16 atoms, 150 k-points, light settings) on 16 vCPUs, summing to 18 min.", "r²SCAN single point with band energies (16 atoms, 450 k-points, bands at 310 k-points, spin-polarised): 2.5 min on 16 vCPUs (Intel Xeon).", "Together these used 6.8 vCPU-hours."]}}